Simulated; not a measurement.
{"formula": "BaTm2ZnO5", "space_group": "Pnma", "property": "dielectric response", "method": {"name": "r²SCAN perturbation theory, at 0 K", "program": "our DFT code", "known_error": "In our tests against measurements, in r²SCAN, electronic permittivities of main-group and closed-shell compounds were typically 4% too high (65 crystals), and static ones under 20 were 4% off (85, mostly measured at room temperature); in oxides with 4f in the core, three electronic ones were within 7% and four static ones under 30 were 1 to 22% off."}, "notes": ["The indices and the reflectance, at normal incidence, hold well below the gap and above the vibrations, and the polarisability is by Clausius and Mossotti's relation. A single permittivity is a mean over directions, and the single index and the reflectance follow from the mean electronic permittivity. The principal indices are listed lowest first, and the birefringence is their spread.", "Tensors have x along a and y in the plane of a and b, and a Born tensor is that of the atom at its site's listed position, with a row for each direction of the field. An element's sites are numbered in the structure's order.", "The listed frequencies are harmonic, at Γ and transverse, with each degenerate set given once. Stability away from Γ wasn't calculated.", "The remaining notes are on the crystal's structure and ground state.", "Tm is calculated as trivalent, with its 4f electrons held in the core, so their moment and levels are left out. Its PAW file is pslibrary's, regenerated with an added f projector that was set by agreement with VASP.", "Tm's empty 4f level may really lie below the conduction band, and narrow the gap.", "The gap in r²SCAN is usually too narrow, unless a real 4f level lies inside it."], "values": {"static_permittivity": 18.1, "electronic_permittivity": 4.18, "ionic_permittivity": 13.9, "refractive_index": 2.04, "principal_refractive_indices": [2.035, 2.044, 2.052], "birefringence": 0.017, "reflectance_below_the_gap": 0.118, "electronic_polarisability_Å3_per_formula_unit": 14.7, "static_permittivity_tensor": [[17.2, 0, 0], [0, 19.4, 0], [0, 0, 17.8]], "electronic_permittivity_tensor": [[4.21, 0, 0], [0, 4.18, 0], [0, 0, 4.14]], "born_charges_e": [{"site": "Ba", "mean": 2.78, "tensor": [[2.85, 0, 0.13], [0, 2.91, 0], [0.09, 0, 2.58]]}, {"site": "Tm1", "mean": 3.65, "tensor": [[3.6, 0, -0.11], [0, 3.66, 0], [-0.12, 0, 3.7]]}, {"site": "Tm2", "mean": 3.77, "tensor": [[3.91, 0, 0], [0, 3.64, 0], [0.08, 0, 3.77]]}, {"site": "Zn", "mean": 2.07, "tensor": [[2.0, 0, -0.3], [0, 2.31, 0], [-0.28, 0, 1.88]]}, {"site": "O1", "mean": -2.48, "tensor": [[-2.54, 0, -0.04], [0, -2.09, 0], [-0.03, 0, -2.81]]}, {"site": "O2", "mean": -2.41, "tensor": [[-2.55, -0.11, -0.16], [-0.16, -2.57, -0.03], [-0.08, 0.01, -2.12]]}, {"site": "O3", "mean": -2.48, "tensor": [[-2.36, 0.26, 0.14], [0.25, -2.64, 0.41], [0.15, 0.37, -2.44]]}], "infrared_active_frequencies_cm-1": [75, 92, 99, 102, 107, 114, 124, 136, 140, 148, 150, 156, 172, 176, 184, 190, 226, 242, 255, 278, 280, 281, 282, 295, 324, 349, 352, 363, 388, 405, 411, 444, 466, 500, 513, 556, 566, 594, 599, 614], "permittivity_that_each_adds": [0.11, 0.27, 0.0, 1.17, 0.85, 0.06, 0.0, 0.0, 0.0, 0.08, 0.31, 0.39, 0.02, 0.13, 0.26, 0.43, 1.82, 0.03, 0.16, 0.76, 1.06, 0.52, 2.03, 1.59, 0.81, 0.14, 0.67, 0.0, 0.03, 0.02, 0.01, 0.09, 0.09, 0.02, 0.0, 0.0, 0.01, 0.0, 0.02, 0.0], "other_optical_frequencies_cm-1": [55, 63, 64, 80, 89, 95, 96, 104, 108, 111, 114, 121, 122, 123, 125, 132, 134, 138, 149, 154, 156, 160, 167, 173, 184, 190, 194, 200, 212, 212, 225, 241, 250, 267, 272, 277, 280, 283, 293, 296, 305, 308, 316, 356, 363, 363, 366, 369, 389, 396, 397, 425, 436, 439, 461, 465, 476, 478, 490, 514, 533, 543, 584, 600, 618], "highest_polar_longitudinal_frequency_cm-1": 616}, "measured": ["Measured: static permittivity 16.1 (at 9.9 GHz)."], "structure": {"cell": {"a": 12.168, "b": 5.64, "c": 6.968}, "sites": [["Ba", "4c", 0.1008, 0.25, 0.0781], ["Tm", "4c", 0.2079, 0.25, 0.6213], ["Tm", "4c", 0.4256, 0.25, 0.9012], ["Zn", "4c", 0.349, 0.25, 0.3092], ["O", "4c", 0.3979, 0.25, 0.5787], ["O", "8d", 0.0659, 0.5006, 0.6639], ["O", "8d", 0.2246, 0.5004, 0.3617]], "relaxed_in": "r²SCAN", "starting_structure": "a measured one from the Crystallography Open Database"}, "ground_state": {"method": "r²SCAN", "program": "our DFT code", "energy_above_hull_meV_per_atom": 3, "magnetic_order_without_4f_moments": "none"}, "notes_on_the_results": {"notes": ["Of the 13.9 that the ions add to the mean permittivity, 2.03 comes from the vibration at 282 cm⁻¹ (kinetic energy 80% O and 12% Tm), 1.82 from that at 226 cm⁻¹ (88% O and 11% Zn) and 1.59 from that at 295 cm⁻¹ (80% O and 16% Zn). The lowest vibration that adds 0.1 or more is at 75 cm⁻¹ (68% Ba and 28% Tm), and adds 0.11. The polar vibrations' mean frequency, weighted by what each adds and taken over inverse squares, is 180 cm⁻¹.", "The lowest optical vibration's kinetic energy is 54% Tm, 21% Ba and 16% O, and the highest one's 99% O.", "The structure's symmetry forbids piezoelectricity."]}, "run_times": {"this_property": ["Our DFT code, r²SCAN DFPT Γ-point phonons, permittivity and Born charges with their ground state (36 atoms, 24 k-points, 96-point k-mesh for the field's response in a reduced basis): 28 min on 16 vCPUs (Intel Xeon)."]}}